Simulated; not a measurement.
{"formula": "Ba3Co2RuO9", "space_group": "Cm", "property": "surface energy and band edges", "of": {"face": "(2 0 -1)", "terminations": ["BaO, with Ba at 1.04 Å and O at 1.28 Å beneath it as cut", "Ba, with O at 0.19 Å beneath it as cut"]}, "method": {"name": "r²SCAN+U (U = 2.3 eV on Co) on a slab", "program": "dft"}, "notes": ["The cut breaks 29.1 Ba–O (2.82 to 3.12 Å) and 2.4 Co–O (1.97 Å) bonds per nm², for the two new faces together.", "The slab's two sides differ, so its energy and stress are their means, and any pair of numbers is in the order of the terminations.", "With a U, the d or f electrons at a face may have several states, and no other was sought.", "The slab is bare and stoichiometric. A learned potential (PET-OMat) chose its cut.", "The remaining notes are on the crystal's structure and ground state.", "r²SCAN+U can choose the wrong magnetic order, or give one to a crystal that really has none.", "With a U, an order of the d orbitals can distort a crystal far more than it really does."], "caution": "Some of these results are doubtful; see the notes after them.", "structure": {"cell": {"a": 9.864, "b": 5.681, "c": 7.787, "beta": 114.71}, "sites": [["Ba", "2a", 0, 0, 0], ["Ba", "2a", 0.2104, 0, 0.6295], ["Ba", "2a", 0.4349, 0, 0.2996], ["Co", "2a", 0.7212, 0, 0.1603], ["Co", "2a", 0.8366, 0, 0.5038], ["Ru", "2a", 0.5985, 0, 0.7969], ["O", "2a", 0.5134, 0, 0.9864], ["O", "2a", 0.7202, 0, 0.6573], ["O", "2a", 0.9253, 0, 0.3304], ["O", "4b", 0.2055, 0.2819, 0.3276], ["O", "4b", 0.2375, 0.279, 0.9891], ["O", "4b", 0.4702, 0.2518, 0.6581]], "relaxed_in": "r²SCAN+U (U = 2.3 eV on Co)", "starting_structure": "a guess, made by putting other elements into another crystal's structure, and relaxing or resizing it with learned potentials", "slab": {"atoms": 150, "thickness_A": 24.0, "surface_cell": {"a": 7.8, "b": 11.2, "gamma": 109.1}}}, "values": {"mean_surface_energy_J_per_m2": null, "ionisation_energy_eV": null, "electron_affinity_eV": null}, "ground_state": {"method": "r²SCAN+U", "program": "dft", "energy_above_hull_meV_per_atom": 10, "magnetic_order": "antiferromagnetic"}, "notes_on_the_results": {"notes": ["As cut, the slab has an electric field inside, from a polar cut or from charge that passes between its sides, and it wasn't relaxed. Another termination of this face needn't have one. Such a field tilts a slab's levels, and makes its energy depend on its thickness. So its figures are unreliable, and none is given as a value.", "The remaining notes are on the crystal's structure and ground state.", "The crystal's structure is within 0.1 Å of space group R3m.", "The crystal's relaxation began in space group R3m with 15 atoms in the primitive cell, and didn't keep that symmetry.", "Against the structure on which the magnetic orders were first compared, the lowest one's relaxation shifts atoms by up to 0.06 Å.", "The crystal has moments on Ru, which has no U, and in our tests on such compounds the gap in r²SCAN+U was typically a third of HSE06's.", "The ground state leaves out spin–orbit coupling, which is strong on Ru, and can change or remove the moments, and with them the order and any gap."], "on_the_method": {"known_error": "None applies, since it gives no value."}}, "run_times": {"this_property": ["The learned potential PET-OMat, first guess at the structure, which DFT may not use (30 atoms): 12 s on 4 vCPUs (AMD EPYC).", "The learned potential PET-OMat, screening and relaxations of candidate slabs, 5 runs: from 70 s (at most 96 atoms, 1 face) to 4.5 min (at most 96 atoms, 9 faces) on 16 vCPUs, summing to 13 min.", "r²SCAN+U single point, 7 runs (spin-polarised): from 25 s (30 atoms, 36 k-points) to 32 min (150 atoms, 6 k-points, cell with vacuum) on 16 vCPUs (AMD EPYC), summing to 51 min.", "r²SCAN+U single point, 3 runs (150 atoms, spin-polarised, cell with vacuum): from 11 min (6 k-points) to 75 min (35 k-points) on 32 vCPUs (AMD EPYC), summing to 2.5 h.", "r²SCAN+U single point, with its SCF unconverged, 3 runs (90 atoms, 12 k-points, spin-polarised, cell with vacuum): 73 min to 2.0 h each on 16 vCPUs (AMD EPYC), summing to 4.9 h.", "r²SCAN+U single point, unfinished (90 atoms, 12 k-points, spin-polarised, cell with vacuum): 5.0 h on 32 vCPUs (AMD EPYC).", "r²SCAN+U single point, out of memory (90 atoms, 12 k-points, spin-polarised, cell with vacuum): 10 s on 32 vCPUs (AMD EPYC).", "r²SCAN+U single point with band energies (30 atoms, 24 k-points, bands at 1 k-point, spin-polarised): 24 s on 16 vCPUs (AMD EPYC).", "HSE06 single point with band energies (30 atoms, 24 k-points, bands at 4 k-points, spin-polarised): 4.0 min on 16 vCPUs (AMD EPYC).", "Together these used 337 vCPU-hours.", "These runs were for 5 cuts of its faces together."]}}